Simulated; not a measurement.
{"formula": "Nb2Al", "space_group": "P4_2/mnm", "property": "lattice thermal conductivity", "of": {"temperature_K": 300}, "method": {"name": "the phonons' Boltzmann equation with three-phonon, four-phonon and isotope scattering but none by electrons, and wave-like tunnelling between branches, on forces from r²SCAN", "program": "The DFT code, phono3py 4.13 and FourPhonon 1.3, with our own scripts for the force constants", "known_error": "In our test on six metals, against the lattice's part in published calculations that have the electrons' scattering, three came within 15% and three were about 2 to 4 times too high, and four carbides and nitrides that we checked for their high values were 4 to 9 times too high."}, "notes": ["The conductivity is a mean over directions, for the perfect lattice as it is at 0 K, whether or not that survives to this temperature.", "The force constants were fitted to the forces in 48 randomly displaced supercells, without the long-range forces of Born charges, which need a gap.", "In r²SCAN the crystal has no gap, or one of under 0.1 eV. Heat that electrons carry, which is most of a good metal's, is left out, and so is their scattering of phonons. In our test, InAs, InSb and black phosphorus, whose calculated gaps are under 0.1 eV, came within 13% of their measured conductivities. Cu, TiC and θ-TaN came within 15% of the lattice's part in published calculations that have that scattering, but W was 4 times as high. Al was about 2 to 3.5 times as high as published even without it. TiN, HfN, TaC and NbC, which were checked for their high values, were 4 to 9 times as high as published lattice parts.", "The strongest bonds set the cubic forces' share, which says little of a loosely held atom.", "The carriers' medians are weighted by the heat that each mode carries, and that of the free path needn't be the product of the other two. These medians follow whichever modes still carry the heat, so more scattering can raise them.", "Branches are counted from the lowest at each wavevector.", "The phonons' mesh has 175 wavevectors, and a listed mode's share of the heat is that of all its equivalent wavevectors together. The modes nearest Γ also stand for the longer waves that the mesh misses, so their shares, and those of the lowest frequencies, depend on the mesh.", "Tunnelling between branches is in the conductivity, and is left out of the shares of the heat and of the medians.", "The grains' walls are taken to scatter every phonon. The values by axis within one grain have the bulk crystal's tunnelling.", "An element's sites are numbered in the order in which the structure lists them.", "The heat capacity and the diffusivity too are the vibrations' alone.", "The supercells' electrons are smeared by 0.2 eV, which weakens any anomaly that comes from the Fermi surface.", "Wavevectors q are in the reciprocal axes of the conventional cell."], "caution": "Some of these results are doubtful; see the notes after them.", "values": {"conductivity_W_per_m_K": 18, "conductivity_by_axis_W_per_m_K": {"a": 16, "b": 16, "c": 22}, "isotopically_pure_conductivity_W_per_m_K": 18, "conductivity_in_100_nm_grains_W_per_m_K": 8.6, "conductivity_by_axis_within_one_100_nm_grain_W_per_m_K": {"a": 6.8, "b": 6.8, "c": 12}, "frequency_below_which_heat_is_carried_in_100_nm_grains_cm-1": {"50%": 94, "90%": 174}, "percent_of_heat_by_the_lowest_three_branches_in_100_nm_grains": 46, "lattice_thermal_diffusivity_mm2_per_s": 7.9, "isochoric_heat_capacity_MJ_per_m3_K": 2.21, "heat_carriers": {"median_free_path_nm": 100, "median_speed_km_per_s": 3.4, "median_lifetime_ps": 30, "percent_of_heat_capacity_that_carries_half_the_heat": 1.2}, "frequency_below_which_heat_is_carried_cm-1": {"50%": 80, "90%": 129}, "percent_of_heat_by_frequency_cm-1": {"0 to 40": 10, "40 to 60": 20, "60 to 80": 20, "80 to 100": 24, "100 to 120": 12, "120 to 140": 7, "140 to 160": 1, "160 to 180": 1, "180 to 200": 1, "over 200": 5}, "percent_of_heat_by_branch": {"1": 18, "2": 18, "3": 24, "4": 5, "5": 10, "6": 2, "7 to 90": 23}, "modes_that_carry_the_most_heat": [{"branch": 3, "at": "q = (1/5, 0, 1/7)", "equivalent_wavevectors": 8, "frequency_cm-1": 71, "speed_km_per_s": 5.9, "lifetime_ps": 40, "percent_of_heat": 5.2}, {"branch": 3, "at": "q = (1/5, 1/5, 0)", "equivalent_wavevectors": 4, "frequency_cm-1": 59, "speed_km_per_s": 6.0, "lifetime_ps": 74, "percent_of_heat": 4.0}, {"branch": 3, "at": "q = (1/5, 1/5, 1/7)", "equivalent_wavevectors": 8, "frequency_cm-1": 81, "speed_km_per_s": 5.7, "lifetime_ps": 38, "percent_of_heat": 3.8}, {"branch": 3, "at": "q = (1/5, 0, 0)", "equivalent_wavevectors": 4, "frequency_cm-1": 43, "speed_km_per_s": 6.3, "lifetime_ps": 56, "percent_of_heat": 3.7}, {"branch": 5, "at": "q = (2/5, 1/5, 0)", "equivalent_wavevectors": 8, "frequency_cm-1": 92, "speed_km_per_s": 5.3, "lifetime_ps": 48, "percent_of_heat": 3.5}, {"branch": 7, "at": "q = (2/5, 1/5, 1/7)", "equivalent_wavevectors": 16, "frequency_cm-1": 104, "speed_km_per_s": 4.7, "lifetime_ps": 22, "percent_of_heat": 2.5}, {"branch": 2, "at": "q = (1/5, 0, 0)", "equivalent_wavevectors": 4, "frequency_cm-1": 23, "speed_km_per_s": 3.5, "lifetime_ps": 120, "percent_of_heat": 2.4}, {"branch": 5, "at": "q = (2/5, 0, 1/7)", "equivalent_wavevectors": 8, "frequency_cm-1": 98, "speed_km_per_s": 5.2, "lifetime_ps": 34, "percent_of_heat": 2.4}], "heat_capacity_weighted_anharmonic_linewidth_percent_of_frequency": 0.65, "cubic_forces_at_classical_thermal_displacements_percent_of_harmonic": 12, "four_phonon_percent_of_heat_carrying_phonons_scattering": 2, "tunnelling_percent_of_conductivity": 2}, "measured": ["Measured: thermal conductivity 11.8 W/(m K)."], "structure": {"cell": {"a": 9.968, "c": 5.16}, "sites": [["Nb", "4f", 0.3961, 0.3961, 0], ["Nb", "8i", 0.1273, 0.465, 0], ["Nb", "8j", 0.1814, 0.1814, 0.2528], ["Al", "2a", 0, 0, 0], ["Al", "8i", 0.0669, 0.739, 0]], "relaxed_in": "r²SCAN", "starting_structure": "a calculated one from the Materials Project"}, "ground_state": {"method": "r²SCAN", "program": "dft", "energy_above_hull_meV_per_atom": 0, "magnetic_order": "none"}, "notes_on_the_results": {"notes": ["Its phonons live so long that scattering by electrons, which is left out, may well dominate. So the conductivity may be several times too high, and fall too fast with temperature.", "The conductivity would be 2% higher without four-phonon scattering, and unchanged in the relaxation-time approximation.", "Our own correction for the longest sound waves, which phono3py's mesh samples poorly, gives 13% of the conductivity.", "Tunnelling isn't calculated again for the mean values without four-phonon scattering, with one isotope of each element and in grains, but is held at 0.32 W/(m K).", "By the fitted force constants, the lowest optical mode at Γ is 97 cm⁻¹, moving the atoms mostly along c, with 94% of its kinetic energy on Nb (64% on Nb3 and 19% on Nb2); and the lowest mode of the waves that double the cell, at X, is 56 cm⁻¹, moving the atoms mostly along c, with 88% of its kinetic energy on Nb (35% on Nb3 and 34% on Nb2) and 12% on Al.", "A separate calculation of its harmonic spectrum, by frozen waves, found no imaginary mode at its own wavevectors."]}, "run_times": {"this_property": ["Drawing of randomly displaced supercells: 2 s on 4 vCPUs (AMD EPYC).", "r²SCAN single point, 52 runs: from 46 s (90 atoms, 18 k-points) to 5.5 min (150 atoms, 32 k-points) on 16 vCPUs (AMD EPYC), summing to 2.0 h.", "phono3py and FourPhonon, phonon Boltzmann transport with three-phonon scattering and randomly sampled four-phonon processes, after a fit of force constants to given forces (30 atoms, 175 three-phonon q-points): 2.8 min on 16 vCPUs (AMD EPYC).", "Together these used 33 vCPU-hours."]}}